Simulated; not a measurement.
{"formula": "Sr2IrO4", "space_group": "I4/mmm", "property": "electric field gradients and quadrupole couplings", "method": {"name": "r²SCAN", "program": "dft", "known_error": "These runs use the DFT code's usual PAW data, as the ground state did."}, "notes": ["The gradients are for atoms at rest. Vzz is the tensor's principal value of largest size. A coupling is the size of eQVzz/h, for the isotope's tabulated quadrupole moment Q (Stone, IAEA, INDC(NDS)-0833, 2021). A site's number counts its element's sites in the structure's order.", "Spin–orbit coupling is left out, which can move the gradients at and beside Ir. In our tests it moved some heavy elements' by next to nothing, and Bi's in Bi₂Se₃ by over half.", "The gradients are those of the magnetic state, whose order, uneven filling of the orbitals or slight distortion can give a site a gradient or an asymmetry that the structure's symmetry forbids. Where it makes a site's atoms differ, the largest is given. An NQR line leaves out the hyperfine field of that order, which would split it.", "The gradient at Ir depends on how its open d shell is filled, which spin–orbit coupling, left out here, can change. In our tests on four salts of Fe with nearly degenerate d orbitals, the splittings were mostly 1.6 to 3 times too large.", "The remaining notes are on the crystal's structure and ground state.", "A real form can lie above another if it is made at high pressure or temperature. DFT can also misrank two forms, as r²SCAN puts rutile above anatase, and hcp Co above bcc.", "Without a U, r²SCAN can turn an insulating oxide or halide with moments into a metal.", "The magnetic orders were compared without spin–orbit coupling, which is strong on Ir, and can change which is lowest.", "r²SCAN can give a metal moments that are too large, or that the real one lacks, and can choose the wrong order."], "caution": "Some of these results are doubtful; see the notes after them.", "structure": {"cell": {"a": 3.911, "c": 12.667}, "sites": [["Sr", "4e", 0, 0, 0.3538], ["Ir", "2a", 0, 0, 0], ["O", "4c", 0, 0.5, 0], ["O", "4e", 0, 0, 0.1626]], "relaxed_in": "r²SCAN", "starting_structure": "a calculated one from the Materials Project"}, "values": {"sites": {"Sr": {"Vzz_1e21_V_per_m2": -3.42, "asymmetry": 0.0, "isotope": "87Sr", "quadrupole_coupling_size_MHz": 25.2, "highest_NQR_line_MHz": 4.21}, "Ir": {"Vzz_1e21_V_per_m2": -10.5, "asymmetry": 0.0, "Vzz_axis": "along c (towards a neighbouring O)", "isotope": "191Ir", "quadrupole_coupling_size_MHz": 207, "highest_NQR_line_MHz": 104}, "O1": {"Vzz_1e21_V_per_m2": 13.3, "asymmetry": 0.05, "isotope": "17O", "quadrupole_coupling_size_MHz": 8.24, "highest_NQR_line_MHz": 2.47}, "O2": {"Vzz_1e21_V_per_m2": 8.73, "asymmetry": 0.0, "isotope": "17O", "quadrupole_coupling_size_MHz": 5.41, "highest_NQR_line_MHz": 1.62}}}, "ground_state": {"method": "r²SCAN", "program": "dft", "energy_above_hull_meV_per_atom": 26, "magnetic_order": "ferromagnetic", "kind_of_order_is_decided_in_this_method": false}, "notes_on_the_results": {"notes": ["By Löwdin's projections in the DFT code, Ir's d orbitals hold 7.02 electrons, and dxy + dx²−y² − (dxz + dyz)/2 − dz² is −0.15, with z along the axis of Vzz. These counts move charge from anions to cations, so they compare only between sites with like neighbours, and to about 0.03 electron. A positive imbalance makes Vzz more positive, but uneven p orbitals, which aren't counted, often outweigh it.", "The gradient at Ir is less sure than the known error says.", "At Sr, O1 and O2, a coarser mesh of k-points may change the gradient by up to a quarter, or by 0.04 × 10²¹ V/m² where it is small.", "The remaining notes are on the crystal's structure and ground state.", "Another structure of this formula, a measured one (COD 1521812) in space group I4_1/acd, lies 19 meV per atom below the crystal.", "The magnetic order is undecided, since the lowest states are too close to rank with confidence.", "Spin–orbit coupling takes the ground state's density of states at the Fermi level from 0.30 to 0.36 per eV per atom."]}, "run_times": {"this_property": ["r²SCAN single point with electric field gradients (7 atoms, 3,969 k-points, spin-polarised): 62 s on 4 vCPUs (Intel Xeon).", "r²SCAN single point with electric field gradients on a coarser k-mesh as a check (7 atoms, 1,944 k-points, spin-polarised): 43 s on 4 vCPUs (Intel Xeon).", "r²SCAN single point (7 atoms, 972 k-points, spin-polarised): 33 s on 4 vCPUs (AMD EPYC).", "Together these used 9.2 vCPU-minutes."]}}